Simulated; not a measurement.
{"step": "Sc(MeCp)3* → Sc(MeCp)2* + (MeCp)*", "abbreviations": {"MeCp": "methylcyclopentadienyl, C6H7"}, "face": "ScSi(010)", "about": "Part of a network of reactions for the thermal atomic layer deposition of ScSi on itself. The slab was cut from the crystal at rev-vdW-DF2's lattice (a = 3.975, b = 9.870, c = 3.658 Å), and is 7.6 Å thick, with its lowest 50% of atoms held and Sc and Si outermost. In rev-vdW-DF2 it had the lowest surface energy of 26 endings of 9 low-index faces that aren't polar, each in its smallest cell, at chemical potentials midway between those of the film's equilibria with its two neighbouring solids. In rev-vdW-DF2's tests of this slab with Cl, CO and an adatom, a finer k-mesh than the energies' moved an energy of adsorption by up to 0.01 eV (0.6%), a wider cell (where the site was the same) by 0.007 eV (0.3%), and more held layers by 0.02 eV (1.1%), where the percentages are of those energies' mean size. Its low work function can bring the program's warning of density in the vacuum, but 7.5 Å more vacuum moved the energies of HN(CH₃)₂, CH₃ and Br by at most 0.001 eV (0.1% of their binding).", "method": "Plane-wave PAW DFT in our DFT code. rev-vdW-DF2 made the structures and vibrations, from starts that learned potentials proposed, and r²SCAN+rVV10, optB88-vdW and RPBE are single points on those structures. optB88-vdW is close kin to rev-vdW-DF2, so their agreement shows little, and RPBE has no dispersion, so it binds large fragments too weakly. A star marks what is adsorbed. Each fragment is alone in its cell on a clean face, where a film that grows is crowded and rough. Energies are electronic, with no zero-point energy unless they say so. The slab is Sc44Si44, with its lowest 44 atoms held, in a cell of 1.60 nm² by 30 Å, with a dipole correction. Its k-mesh is 2×2 shifted for structures and 2×2 shifted for energies, which are extrapolated from a Gaussian smearing of 0.2 eV. Each energy had a search for lower electronic states. rev-vdW-DF2's also tested for a magnet, and the other methods have spin only where it found one. Wavenumbers are with the slab held still, so by the reduced mass the stretch of a bond to one of its atoms is too low, by up to about half where that atom is much the lighter. Reactants and products are each at their lowest found, and apart, from runs that aren't among those timed here. For a metal complex that any cycle doses, a whole silane, H2, O2, O3 and N2O, that is only among the forms in which it lands from the gas. Free molecules and solids were relaxed in rev-vdW-DF2 too, in cells and meshes of their own, and each method has one cutoff for them and the slab. Atoms count as bonded within 1.22 times the sum of their covalent radii plus 0.1 Å, and hollows of different stacking aren't told apart.", "search": "The learned potential PET-MAD began 32 scans, and refined the lowest, which it also tried at 24 other places. Another learned potential climbed from 32 copies of the lowest tops. DFT tried 1 of the lowest paths, and a lower one may exist. Moves between sites and conformers are taken to be faster than the step. One calculator jumped between all these structures, which is the likely cause of any warning on its trajectory's energy.", "known_errors": ["Against 15 barriers of small molecules on Ru, Rh, Ir and NiAl, derived from measurements (three are those of functionals that match molecular beams, one of them RPBE), the mean absolute error was 0.41 eV (46% of the mean size) in rev-vdW-DF2, 0.50 (55%) in r²SCAN+rVV10, 0.35 (39%) in optB88-vdW and 0.16 (18%) in RPBE. On average rev-vdW-DF2 put the 7 from the gas 0.56 eV (77%) too low, the 5 splittings on the surface 0.29 eV (31%) too low and the 3 recombinations 0.28 eV (22%) too high. In rev-vdW-DF2, 29 differences between them of over 0.2 eV (0.87 on average) were 58% off, and 86% had the right sign. So rev-vdW-DF2 missed our pass mark (0.2 eV and 25%, with differences under 50% off and 85% right in sign). RPBE met it. Trends between faces are barely tested. No measured case had a halogen, a precursor or a large ligand, or was on Mo or a silicide.", "In all 26 whole reactions that were checked against tabulated enthalpies (of metal halides, carbonyls and RuO₄), all four methods put the way from the gaseous precursor to the film too far uphill, by a mean 1.6 to 1.9 eV a molecule (47% to 57% of the mean size). Their spread doesn't show this error, and how it's shared among the steps is unknown.", "A random 162 steps were searched again on PET-MAD alone, about three times as hard and from another seed. In rev-vdW-DF2 its top was over 0.1 eV lower (about 14% of a typical barrier) in 24, and that much higher in 11. Only 10 of the lower ones were converged saddles that lead to the products, and those were at most 0.5 eV lower.", "As a test of the program alone, VASP made r²SCAN+rVV10 single points on the same structures for 1099 steps of smaller fragments without spin. Its barriers differed from our DFT code's by a mean 0.004 eV (0.6% of their mean size), and by at most 0.03."], "outcome": "On the lowest proposed path DFT couldn't converge this step's saddle, so the barrier is only an estimate, which may be too high or too low. The top is no stationary point: DFT relaxed it with its reacting coordinates held where PET-MAD's path was highest, and with springs on any other bond within the adsorbate that was about to part. Its distances from the slab were held too, as a first relaxation slid away from that point or was otherwise unsound. ", "reaction_energy_eV": {"rev-vdW-DF2": -1.51, "r²SCAN+rVV10": -1.46, "optB88-vdW": -1.44, "RPBE": -1.2, "range": "0.31 eV, 22% of their mean size (0.07 eV without RPBE)", "signs": "agree"}, "in_rev-vdW-DF2": {"apart": {"Sc(MeCp)3*": "C to 1 Sc (×6); H to 1 Sc", "Sc(MeCp)2*": "Sc to 4 Sc and 1 Si; C to 1 Sc (×4); H to 1 Sc (×4)", "(MeCp)*": "C to 1 Sc (×6)"}, "at_the_top": {"bonds_to_the_slab_Å": {"Sc1–Sc(s)": [3.33, 3.36], "C7–Sc(s)": [2.81], "C9–Sc(s)": [2.65], "H10–Sc(s)": [2.02], "C20–Sc(s)": [2.56], "H21–Sc(s)": [2.19], "C32–Sc(s)": [2.53], "C33–Sc(s)": [2.51], "C35–Sc(s)": [2.55], "C37–Sc(s)": [2.57], "C39–Sc(s)": [2.54]}, "own_bonds_Å": {"Sc1–C6": 2.47, "C2–C6": 1.5, "Sc1–C7": 2.34, "C6–C7": 1.44, "Sc1–C9": 2.45, "C7–C9": 1.47, "Sc1–C11": 2.48, "C9–C11": 1.43, "Sc1–C13": 2.53, "C6–C13": 1.41, "C11–C13": 1.41, "Sc1–C19": 2.5, "C15–C19": 1.5, "Sc1–C20": 2.48, "C19–C20": 1.43, "Sc1–C22": 2.49, "C20–C22": 1.43, "Sc1–C24": 2.44, "C22–C24": 1.42, "Sc1–C26": 2.46, "C19–C26": 1.41, "C24–C26": 1.43, "C28–C32": 1.5, "C32–C33": 1.43, "C33–C35": 1.43, "C35–C37": 1.42, "C32–C39": 1.42, "C37–C39": 1.42}, "bader_charge_e": -1.24, "bader_charges_e": {"Sc1": 1.35, "C2": 0.03, "C6": -0.13, "C7": -0.34, "C9": -0.28, "C11": -0.17, "C13": -0.12, "C15": 0.03, "C19": -0.11, "C20": -0.31, "C22": -0.17, "C24": -0.16, "C26": -0.14, "C28": 0.01, "C32": -0.11, "C33": -0.18, "C35": -0.16, "C37": -0.15, "C39": -0.17}, "work_function_eV": {"clean": 2.94, "with_it": 2.83}, "d_band_centre_of_the_bonded_atoms_when_clean_eV": 1.38, "largest_move_of_a_slab_atom_Å": 0.39, "wavenumbers_cm-1": "33i 36 49 55 57 61 67 79 96 101 108 115 120 134 159 172 178 198 222 243 245 270 298 314 322 324 328 339 342 391 574 586 592 598 604 604 614 620 622 700 706 734 741 770 772 777 789 802 831 834 841 843 851 868 919 923 926 953 960 961 974 989 1002 1007 1016 1020 1033 1036 1043 1053 1062 1108 1159 1203 1207 1214 1222 1224 1291 1317 1326 1334 1337 1356 1360 1364 1370 1377 1394 1396 1419 1427 1432 1441 1444 1447 1466 1470 1473 2635 2809 2830 2868 2903 2919 2922 2941 2948 2990 2999 3023 3056 3076 3093 3099 3107 3115 3121 3134 3141"}}, "notes": ["Sc(MeCp)3* is taken as it lands from the gas, with no full bond from its Sc to the slab. A form with one may be much lower, and may be the one in which it lands on another face.", "Whatever has over nine atoms other than H is in a wider cell than the rest. Each energy is taken against its own cell's clean slab."], "run_times": ["a search for a fragment's poses with the learned potential PET-MAD (128 atoms): 2,081 s on 16 vCPUs (AMD EPYC).", "a search for a step's saddles with the learned potential PET-MAD (128 atoms): 2,649 s on 16 vCPUs (AMD EPYC).", "rev-vdW-DF2 search for a saddle and its ends in our DFT code, with the learned potential PET-MAD choosing the steps, 2 runs (128 atoms): 6,991 to 11,024 s each on 16 vCPUs (AMD EPYC, Intel Xeon).", "rev-vdW-DF2 relaxation of a slab in our DFT code (88 atoms): 95 s on 16 vCPUs (Intel Xeon).", "rev-vdW-DF2 single point on a slab in our DFT code, with a search for lower electronic states, 3 runs (88 to 128 atoms): 86 to 1,235 s each on 16 vCPUs (AMD EPYC, Intel Xeon).", "r²SCAN+rVV10 single point on a slab in our DFT code, with a search for lower electronic states, 2 runs (88 to 128 atoms): 160 to 177 s each on 16 vCPUs (AMD EPYC).", "optB88-vdW single point on a slab in our DFT code, with a search for lower electronic states, 2 runs (88 to 128 atoms): 41 to 106 s each on 16 vCPUs (AMD EPYC, Intel Xeon).", "RPBE single point on a slab in our DFT code, with a search for lower electronic states, 2 runs (88 to 128 atoms): 41 to 87 s each on 16 vCPUs (AMD EPYC, Intel Xeon).", "searches for saddles and their ends with a learned potential, and not DFT (128 atoms): 22 s on one shared H100.", "rev-vdW-DF2 relaxation of a held top in our DFT code, with the learned potential PET-MAD choosing the steps, 2 runs (128 atoms): 104 to 706 s each on 16 vCPUs (AMD EPYC, Intel Xeon).", "rev-vdW-DF2 force constants of an adsorbate by finite differences in our DFT code, 7 runs (128 atoms): 843 to 2,175 s each on 16 vCPUs (AMD EPYC, Intel Xeon)."]}